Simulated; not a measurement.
{"formula": "GaNb4Te8", "space_group": "R3m", "property": "a calculation that gave no result", "of": {"calculation": "magnetocrystalline anisotropy", "settings": {"functional": "r2SCAN", "self-consistent": false}}, "method": {"name": "magnetocrystalline anisotropy, for the crystal as relaxed in r²SCAN+rVV10", "program": "dft"}, "notes": ["The remaining notes are on the crystal's structure and ground state.", "r²SCAN+rVV10 can choose the wrong magnetic order, or give one to a crystal that really has none."], "caution": "The crystal's structure or ground state is in some doubt; see the notes after the results.", "structure": {"cell": {"a": 7.859, "c": 19.689}, "sites": [["Ga", "3a", 0, 0, 0], ["Nb", "3a", 0, 0, 0.3895], ["Nb", "9b", 0.2044, 0.7956, 0.1975], ["Te", "3a", 0, 0, 0.1337], ["Te", "3a", 0, 0, 0.6357], ["Te", "9b", 0.1804, 0.8196, 0.4482], ["Te", "9b", 0.1795, 0.8205, 0.9491]], "relaxed_in": "r²SCAN+rVV10", "starting_structure": "a calculated one, made by putting other elements into a structure from the Materials Project or the Crystallography Open Database and relaxing it with the learned potential PET-OMat"}, "ground_state": {"method": "r²SCAN+rVV10", "program": "dft", "energy_above_hull_meV_per_atom": 12, "magnetic_order": "ferromagnetic"}, "notes_on_the_results": {"notes": ["The anisotropy is not settled, since the spins' response to spin–orbit coupling could not be solved in second variation. Self-consistent runs, which don't need that response, weren't made.", "The remaining notes are on the crystal's structure and ground state.", "The crystal's relaxation began in space group F-43m with 13 atoms in the primitive cell, and didn't keep that symmetry.", "Calculated moments can open a gap as narrow as this crystal's in one that is really a metal, as r²SCAN's do in TaSe₂, though a real gap may also be wider."]}, "run_times": {"this_calculation": ["r²SCAN single point with force-theorem magnetic anisotropy, stopped by an error (13 atoms, 50 k-points, spin-polarised): 97 s on 16 vCPUs (Intel Xeon).", "r²SCAN single point (13 atoms, 50 k-points, spin-polarised): 2.0 min on 4 vCPUs (Intel Xeon).", "pymatgen, Ewald sums of magnetic dipoles: 1 s on 4 vCPUs (AMD EPYC).", "Together these used 34 vCPU-minutes."]}}